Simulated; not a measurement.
{"material": "amorphous SiO₂/largely crystalline HfO₂ with an oxide layer of 75% Mg and 25% W", "family": "dipole layers between amorphous silica and largely crystalline hafnia", "design": {"dopant": "Mg", "codopant": "W", "share": 25}, "added_cations_1e14_per_cm2": {"Mg": 5.44, "W": 1.81}, "method": "Learned potentials made this structure. NEP89 quenched the two films, and PET-MAD relaxed them, and then, with every mass set to 25 u, melted the middle of the stack at 5000 K, held it at 3200 K for 4.5 ps, cooled it to 1400 K in 9 ps and then to 100 K, and relaxed it. r²SCAN at 500 eV (PAW, Γ point, dipole correction) then relaxed it for up to 12 steps, towards 0.12 eV/Å. Atoms tagged 0 stayed where the potentials put them, and those tagged 2 moved as one body. The undoped stacks' and crystalline oxides' values were calculated beforehand in the DFT code, with the same PAW files. A threshold shift is the vacuum step of a blank, which is the same stack with a layer of HfO₂, less this stack's.", "check_against_measurements": "This method missed its check: for six elements, differences between mean shifts were 0.32 V off, where 0.25 was allowed and predicting no change gives 0.44. That supports a large change's direction, and not its size. The other quantities are unchecked. No measured shift was compared for W.", "limits": "There is no silicon channel, gate metal or fixed charge, and the layer was put at the interface by hand. The potentials have no explicit long-range electrostatics. PET-MAD's energies favour large dipoles more than r²SCAN's do, so it probably exaggerates differences between layers. The slab's free faces can set its gap. The melt's height is fixed by an assumed volume for each oxide, which the added thickness mostly repeats.", "note": "This is one small glass. Its step scatters from glass to glass by 0.6 to 1.2 V, depending on the layer, so only the mean of many is a prediction. A state's shares are as the DFT code divides it among the atoms, and another division would give other shares.", "zero_of_the_shifts": "The blank only adds HfO₂ to HfO₂, which should shift nothing, yet its vacuum step lies 0.26 ± 0.05 V from that of the stack with no layer, for an unknown cause. So the zero of these shifts is unsure by about that much, and those from the blank were mostly more negative than the measured ones. This layer's mean shift is negative from the blank and positive from the stack with no layer, so the calculation doesn't show which way it moves a threshold.", "threshold_shift_of_all_cells_V": {"mean": -0.252, "standard_error": 0.067, "cells": 127, "mean_from_the_stack_with_no_layer": 0.016}, "r2SCAN": {"vacuum_step_hafnia_less_silica_eV": -1.301, "slab_gap_eV": 3.446, "highest_filled_state_shares": {"Si": 0.0, "O": 0.95, "Hf": 0.04, "W": 0.0, "Mg": 0.01}, "lowest_empty_state_shares": {"Si": 0.0, "O": 0.41, "Hf": 0.1, "W": 0.49, "Mg": 0.0}, "threshold_shift_V": -0.304, "largest_force_left_eV_per_angstrom": 0.08, "dopants": {"Mg": {"effective_coordination_number": 4.25, "oxygen_bond_angstrom": 2.006, "share_of_its_oxygens_on_Si": 0.55, "share_of_its_oxygens_on_Hf": 0.5}, "W": {"effective_coordination_number": 4.17, "oxygen_bond_angstrom": 1.813, "share_of_its_oxygens_on_Si": 0.0, "share_of_its_oxygens_on_Hf": 0.75}}, "Si_O_Si_bridges": 41, "oxygens_on_one_Si": 14, "O_O_bonds": 0}, "structure_from_the_learned_potentials": {"cell_angstrom": [10.5, 10.5, 29.0], "elements": "Si Si O O Si O O Si O Si Si Si O O O O Si Si O O O O Si O O O O O Si O Si O O O O O Si O Si O Si O O O O O O O O O Si O Si Si Si Si O Si O O O O O Si Si O O O O O O Si O Hf O Hf O O O O O O O O O Hf O Hf Hf O O O O O O Hf Hf O Hf Hf O O O O O O Hf Hf O Hf Hf Hf O O Hf O Hf O O Hf O Hf O O Hf Hf O Hf O O O O O O Hf O O O O Hf O Hf O O W O O O O Mg Mg Mg O Mg O O O Mg O Mg O W O O", "tags": "01100001000110100010110101011010010101101011100000010111000111101101010122212111112121121221121211112112222111212221222222221211222111221122111111111111111111111111", "positions_angstrom": [[4.136, 7.156, 6.417], [7.126, 0.354, 11.347], [7.56, 1.834, 10.728], [8.192, 3.64, 8.735], [0.783, 10.255, 6.069], [3.46, 0.611, 9.101], [5.888, 6.121, 8.635], [4.553, 6.186, 11.598], [10.328, 5.417, 8.014], [1.398, 2.364, 6.562], [1.23, 7.497, 5.988], [7.39, 5.71, 12.187], [8.057, 9.572, 10.822], [1.045, 3.868, 6.138], [2.382, 4.059, 10.453], [9.166, 0.664, 8.934], [3.33, 0.616, 7.493], [4.938, 7.411, 9.032], [4.618, 7.872, 15.068], [4.761, 0.127, 6.954], [7.126, 2.562, 15.525], [5.851, 6.254, 12.532], [5.347, 4.935, 7.613], [3.372, 0.248, 11.823], [4.253, 4.158, 8.522], [7.908, 5.317, 13.644], [7.31, 9.97, 7.17], [2.997, 6.098, 12.121], [8.935, 8.215, 10.842], [4.71, 5.647, 6.298], [8.278, 3.202, 10.293], [0.608, 2.029, 7.943], [0.932, 1.259, 5.433], [1.026, 1.019, 10.411], [3.703, 7.352, 7.976], [4.851, 4.791, 10.881], [5.804, 9.42, 7.238], [4.363, 2.359, 10.624], [10.15, 0.904, 14.713], [8.168, 1.87, 6.788], [10.47, 1.542, 9.374], [9.794, 10.191, 6.665], [5.064, 1.984, 17.141], [5.673, 0.111, 10.641], [1.933, 2.377, 13.26], [0.265, 6.257, 5.544], [1.03, 7.616, 7.617], [5.348, 8.243, 6.17], [2.071, 10.156, 7.087], [5.714, 8.797, 8.742], [7.937, 3.423, 7.162], [9.91, 2.874, 10.33], [8.584, 0.428, 7.412], [4.202, 0.742, 10.54], [3.966, 3.77, 10.048], [1.778, 5.42, 11.24], [6.418, 3.913, 6.985], [10.377, 4.962, 6.451], [2.784, 7.264, 5.56], [4.501, 7.422, 10.565], [0.77, 4.679, 12.274], [7.729, 4.418, 11.222], [8.918, 0.201, 15.429], [0.256, 6.779, 8.782], [6.433, 2.833, 16.971], [8.089, 6.996, 11.502], [2.973, 2.084, 6.864], [9.531, 7.676, 9.399], [0.846, 8.879, 5.218], [1.181, 6.366, 10.086], [8.918, 4.305, 6.207], [0.157, 8.893, 13.248], [3.566, 0.344, 23.718], [10.186, 7.342, 22.255], [6.052, 2.092, 21.955], [9.222, 5.479, 19.576], [6.05, 5.591, 21.962], [7.712, 6.847, 19.293], [2.061, 9.724, 18.747], [1.062, 0.693, 15.499], [4.744, 7.198, 20.02], [1.815, 8.494, 16.446], [0.801, 9.09, 21.962], [1.464, 3.594, 16.312], [0.798, 5.592, 21.968], [3.694, 8.957, 19.68], [2.126, 6.23, 17.928], [2.273, 2.093, 23.347], [2.373, 0.361, 13.489], [8.814, 3.841, 23.723], [8.775, 2.097, 21.759], [1.776, 8.799, 13.486], [10.236, 2.012, 18.265], [3.528, 2.099, 21.763], [7.039, 9.387, 18.504], [10.186, 3.842, 22.252], [1.023, 3.963, 14.201], [10.313, 4.66, 18.009], [5.765, 0.379, 18.175], [2.532, 10.338, 16.712], [6.051, 9.091, 21.96], [2.05, 3.898, 19.353], [10.033, 3.715, 20.255], [3.526, 9.09, 21.766], [3.564, 3.841, 23.721], [8.772, 5.591, 21.766], [2.272, 5.59, 23.352], [8.729, 2.256, 19.644], [4.343, 9.399, 17.641], [0.967, 8.064, 18.405], [2.272, 9.09, 23.35], [0.746, 5.705, 16.547], [8.815, 0.344, 23.713], [8.813, 7.342, 23.725], [7.521, 9.09, 23.348], [10.103, 7.37, 20.013], [10.189, 0.342, 22.246], [6.373, 3.84, 23.773], [3.523, 5.591, 21.765], [7.523, 2.093, 23.343], [3.563, 7.341, 23.72], [4.939, 0.342, 22.248], [6.376, 0.344, 23.773], [1.123, 3.84, 23.779], [3.062, 5.686, 19.724], [7.521, 5.59, 23.35], [7.65, 4.205, 19.554], [6.186, 5.55, 18.89], [1.126, 0.343, 23.773], [1.123, 7.344, 23.782], [6.373, 7.342, 23.775], [5.464, 6.952, 17.509], [9.175, 0.357, 20.136], [9.92, 2.467, 14.305], [4.935, 3.841, 22.247], [8.775, 9.088, 21.765], [7.283, 1.919, 18.178], [2.363, 1.633, 17.822], [0.801, 2.094, 21.96], [4.936, 7.34, 22.249], [4.867, 0.143, 19.996], [8.597, 8.945, 19.588], [9.857, 9.286, 18.118], [2.218, 7.535, 20.02], [1.228, 2.981, 18.04], [1.915, 5.71, 14.822], [7.43, 7.76, 15.779], [7.104, 0.447, 12.923], [6.39, 4.412, 17.238], [2.639, 7.582, 14.795], [1.158, 2.656, 11.436], [8.402, 3.702, 14.646], [0.061, 0.078, 13.302], [8.783, 6.581, 14.837], [3.54, 0.047, 15.0], [10.0, 7.122, 16.933], [10.254, 8.422, 11.77], [9.207, 8.908, 16.26], [9.918, 4.923, 15.114], [7.097, 0.693, 14.785], [6.192, 10.102, 16.149], [5.776, 8.274, 16.326], [4.716, 4.532, 19.76], [9.804, 8.176, 14.387]]}, "structure_after_r2SCAN": {"cell_angstrom": [10.5, 10.5, 29.0], "elements": "Si Si O O Si O O Si O Si Si Si O O O O Si Si O O O O Si O O O O O Si O Si O O O O O Si O Si O Si O O O O O O O O O Si O Si Si Si Si O Si O O O O O Si Si O O O O O O Si O Hf O Hf O O O O O O O O O Hf O Hf Hf O O O O O O Hf Hf O Hf Hf O O O O O O Hf Hf O Hf Hf Hf O O Hf O Hf O O Hf O Hf O O Hf Hf O Hf O O O O O O Hf O O O O Hf O Hf O O W O O O O Mg Mg Mg O Mg O O O Mg O Mg O W O O", "tags": "01100001000110100010110101011010010101101011100000010111000111101101010122212111112121121221121211112112222111212221222222221211222111221122111111111111111111111111", "positions_angstrom": [[4.136, 7.156, 6.417], [7.159, 0.377, 11.336], [7.605, 1.876, 10.771], [8.192, 3.64, 8.735], [0.783, 10.255, 6.069], [3.46, 0.611, 9.101], [5.888, 6.121, 8.635], [4.592, 6.183, 11.601], [10.328, 5.417, 8.014], [1.398, 2.364, 6.562], [1.23, 7.497, 5.988], [7.45, 5.758, 12.203], [8.094, 9.601, 10.812], [1.045, 3.868, 6.138], [2.402, 4.073, 10.446], [9.166, 0.664, 8.934], [3.33, 0.616, 7.493], [4.938, 7.411, 9.032], [4.708, 7.96, 15.012], [4.761, 0.127, 6.954], [7.226, 2.624, 15.503], [5.895, 6.262, 12.524], [5.347, 4.935, 7.613], [3.457, 0.252, 11.805], [4.253, 4.158, 8.522], [7.98, 5.386, 13.659], [7.31, 9.97, 7.17], [3.029, 6.098, 12.102], [8.981, 8.256, 10.839], [4.71, 5.647, 6.298], [8.306, 3.238, 10.3], [0.608, 2.029, 7.943], [0.932, 1.259, 5.433], [1.026, 1.036, 10.418], [3.703, 7.352, 7.976], [4.879, 4.787, 10.887], [5.804, 9.42, 7.238], [4.389, 2.368, 10.605], [10.247, 0.983, 14.671], [8.168, 1.87, 6.788], [10.472, 1.548, 9.374], [9.794, 10.191, 6.665], [5.148, 2.091, 17.113], [5.738, 0.156, 10.562], [2.027, 2.436, 13.231], [0.265, 6.257, 5.544], [1.03, 7.616, 7.617], [5.348, 8.243, 6.17], [2.071, 10.156, 7.087], [5.714, 8.797, 8.742], [7.937, 3.423, 7.162], [9.93, 2.901, 10.31], [8.584, 0.428, 7.412], [4.251, 0.754, 10.51], [3.981, 3.779, 10.049], [1.804, 5.435, 11.221], [6.418, 3.913, 6.985], [10.377, 4.962, 6.451], [2.784, 7.264, 5.56], [4.531, 7.418, 10.569], [0.794, 4.713, 12.258], [7.787, 4.475, 11.222], [9.009, 0.286, 15.378], [0.256, 6.779, 8.782], [6.526, 2.922, 16.938], [8.153, 7.055, 11.549], [2.973, 2.084, 6.864], [9.532, 7.67, 9.398], [0.846, 8.879, 5.218], [1.202, 6.376, 10.07], [8.918, 4.305, 6.207], [0.246, 8.98, 13.19], [3.644, 0.428, 23.684], [10.264, 7.425, 22.221], [6.13, 2.176, 21.921], [9.334, 5.573, 19.544], [6.127, 5.675, 21.928], [7.837, 6.945, 19.222], [2.162, 9.796, 18.706], [1.151, 0.758, 15.469], [4.845, 7.289, 19.991], [1.928, 8.588, 16.395], [0.878, 9.174, 21.929], [1.581, 3.671, 16.3], [0.876, 5.676, 21.934], [3.791, 9.043, 19.652], [2.24, 6.337, 17.886], [2.351, 2.176, 23.313], [2.474, 0.43, 13.468], [8.892, 3.924, 23.69], [8.853, 2.181, 21.725], [1.861, 8.876, 13.436], [10.293, 2.126, 18.173], [3.606, 2.183, 21.729], [7.143, 9.565, 18.586], [10.263, 3.926, 22.218], [1.139, 4.035, 14.178], [10.434, 4.771, 17.983], [5.836, 0.488, 18.164], [2.635, 10.426, 16.677], [6.128, 9.175, 21.926], [2.157, 3.995, 19.316], [10.127, 3.786, 20.21], [3.604, 9.174, 21.732], [3.642, 3.925, 23.687], [8.85, 5.675, 21.733], [2.35, 5.674, 23.318], [8.836, 2.33, 19.597], [4.448, 9.478, 17.61], [1.078, 8.147, 18.372], [2.349, 9.174, 23.316], [0.86, 5.796, 16.51], [8.892, 0.428, 23.68], [8.891, 7.425, 23.691], [7.599, 9.174, 23.314], [10.214, 7.455, 19.984], [10.267, 0.426, 22.212], [6.451, 3.924, 23.739], [3.601, 5.675, 21.731], [7.6, 2.176, 23.31], [3.641, 7.425, 23.686], [5.016, 0.426, 22.215], [6.453, 0.427, 23.739], [1.201, 3.924, 23.745], [3.174, 5.774, 19.683], [7.598, 5.674, 23.316], [7.761, 4.305, 19.502], [6.308, 5.641, 18.844], [1.204, 0.426, 23.739], [1.201, 7.428, 23.749], [6.45, 7.426, 23.742], [5.574, 7.061, 17.473], [9.378, 0.449, 20.113], [10.022, 2.543, 14.258], [5.013, 3.925, 22.214], [8.853, 9.172, 21.731], [7.368, 2.021, 18.155], [2.438, 1.7, 17.825], [0.879, 2.177, 21.926], [5.013, 7.423, 22.215], [4.926, 0.24, 19.974], [8.724, 9.048, 19.566], [9.953, 9.35, 18.071], [2.316, 7.611, 19.991], [1.32, 3.064, 18.019], [2.029, 5.781, 14.785], [7.513, 7.871, 15.716], [7.101, 0.442, 12.91], [6.499, 4.506, 17.188], [2.73, 7.658, 14.747], [1.155, 2.675, 11.44], [8.51, 3.777, 14.646], [0.153, 0.163, 13.256], [8.897, 6.664, 14.827], [3.647, 0.157, 14.972], [10.104, 7.211, 16.845], [10.328, 8.505, 11.716], [9.313, 9.004, 16.208], [10.032, 4.99, 15.089], [7.172, 0.759, 14.764], [6.304, 10.193, 16.174], [5.858, 8.366, 16.274], [4.834, 4.63, 19.712], [9.892, 8.266, 14.329]]}, "run_times": ["melt and quench of 2 cells with the learned potential PET-MAD, 64 runs (164 atoms): 1,999 to 5,488 s each on 4 vCPUs (AMD EPYC, Intel Xeon).", "r²SCAN relaxation, 128 runs (164 atoms): 104 to 896 s each on 16 vCPUs (AMD EPYC, Intel Xeon).", "HSE06 single point, 4 runs (164 atoms): 408 to 715 s each on 16 vCPUs (AMD EPYC, Intel Xeon)."]}